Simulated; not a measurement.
{"material": "amorphous SiO₂/largely crystalline HfO₂ with an oxide layer of 75% Hg and 25% Ta", "family": "dipole layers between amorphous silica and largely crystalline hafnia", "design": {"dopant": "Hg", "codopant": "Ta", "share": 25}, "added_cations_1e14_per_cm2": {"Hg": 5.44, "Ta": 1.81}, "method": "Learned potentials made this structure. NEP89 quenched the two films, and PET-MAD relaxed them, and then, with every mass set to 25 u, melted the middle of the stack at 5000 K, held it at 3200 K for 4.5 ps, cooled it to 1400 K in 9 ps and then to 100 K, and relaxed it. r²SCAN at 500 eV (PAW, Γ point, dipole correction) then relaxed it for up to 12 steps, towards 0.12 eV/Å. Atoms tagged 0 stayed where the potentials put them, and those tagged 2 moved as one body. The undoped stacks' and crystalline oxides' values were calculated beforehand in the DFT code, with the same PAW files. A threshold shift is the vacuum step of a blank, which is the same stack with a layer of HfO₂, less this stack's.", "check_against_measurements": "This method missed its check: for six elements, differences between mean shifts were 0.32 V off, where 0.25 was allowed and predicting no change gives 0.44. That supports a large change's direction, and not its size. The other quantities are unchecked. No measured shift was compared for Hg.", "limits": "There is no silicon channel, gate metal or fixed charge, and the layer was put at the interface by hand. The potentials have no explicit long-range electrostatics. PET-MAD's energies favour large dipoles more than r²SCAN's do, so it probably exaggerates differences between layers. The slab's free faces can set its gap. The melt's height is fixed by an assumed volume for each oxide, which the added thickness mostly repeats.", "note": "This is one small glass. Its step scatters from glass to glass by 0.6 to 1.2 V, depending on the layer, so only the mean of many is a prediction. A state's shares are as the DFT code divides it among the atoms, and another division would give other shares.", "zero_of_the_shifts": "The blank only adds HfO₂ to HfO₂, which should shift nothing, yet its vacuum step lies 0.26 ± 0.05 V from that of the stack with no layer, for an unknown cause. So the zero of these shifts is unsure by about that much, and those from the blank were mostly more negative than the measured ones.", "left_out_of_the_mean_because": "the gap was under 0.2 eV", "r2SCAN": {"vacuum_step_hafnia_less_silica_eV": -1.071, "slab_gap_eV": 0.013, "highest_filled_state_shares": {"O": 0.9, "Si": 0.01, "Hf": 0.03, "Hg": 0.07, "Ta": 0.0}, "lowest_empty_state_shares": {"O": 0.78, "Si": 0.02, "Hf": 0.01, "Hg": 0.19, "Ta": 0.0}, "threshold_shift_V": -0.352, "largest_force_left_eV_per_angstrom": 0.219, "dopants": {"Hg": {"effective_coordination_number": 2.12, "oxygen_bond_angstrom": 2.107, "share_of_its_oxygens_on_Si": 0.71, "share_of_its_oxygens_on_Hf": 0.5}, "Ta": {"effective_coordination_number": 5.13, "oxygen_bond_angstrom": 1.958, "share_of_its_oxygens_on_Si": 0.2, "share_of_its_oxygens_on_Hf": 0.8}}, "Si_O_Si_bridges": 40, "oxygens_on_one_Si": 16, "O_O_bonds": 0}, "structure_from_the_learned_potentials": {"cell_angstrom": [10.5, 10.5, 29.0], "elements": "O O Si O O O O O O Si Si O Si Si Si O O O Si O O O Si O O O Si Si O O Si O O O Si O Si O O Si O O O O O Si O Si O Si Si O O Si Si Si O O O O O Si O O O O Si Si O O O O Hf Hf O Hf O O Hf O Hf O O Hf Hf O Hf O Hf O O O O O O Hf O O O O O Hf O Hf O O Hf Hf O O Hf O O O O O O O O O Hf O O O O Hf O O Hf Hf Hf O O Hf O Hf Hf O O O O O Hf O O Hg O Hg O O O O Ta Hg Hg Ta Hg O O O O O Hg", "tags": "1000010001111101010001000001111010010001110111011001110010010001001010101112121211112221212222111111221111212121222121221211221211112222222211221111111111111111111", "positions_angstrom": [[5.228, 4.511, 10.0], [2.27, 1.735, 8.24], [4.449, 5.534, 6.043], [8.019, 7.15, 5.05], [8.524, 3.012, 6.274], [9.298, 4.302, 11.012], [5.318, 6.712, 5.302], [0.569, 9.319, 8.49], [6.514, 10.289, 7.54], [2.967, 0.805, 9.44], [10.042, 5.521, 11.839], [5.952, 8.844, 9.712], [1.298, 10.066, 11.76], [3.778, 9.806, 13.302], [6.81, 8.898, 8.358], [0.432, 8.996, 10.953], [5.598, 1.404, 5.677], [8.343, 9.012, 8.971], [6.651, 0.181, 5.942], [6.735, 7.722, 7.248], [9.37, 0.597, 7.694], [3.844, 0.932, 13.329], [8.494, 4.187, 7.387], [1.124, 5.967, 8.166], [9.398, 8.479, 6.741], [2.342, 7.92, 7.019], [1.857, 1.486, 6.652], [10.125, 3.334, 9.94], [1.384, 0.195, 17.9], [0.583, 4.958, 12.937], [10.432, 10.052, 14.365], [7.057, 4.287, 8.087], [4.101, 4.928, 12.326], [2.818, 5.676, 5.948], [5.484, 4.293, 8.432], [2.862, 7.316, 16.498], [4.62, 2.615, 6.175], [8.17, 0.663, 5.505], [8.886, 5.684, 6.971], [5.751, 8.373, 11.26], [2.996, 0.856, 16.05], [7.148, 8.302, 12.095], [1.88, 10.378, 6.42], [4.912, 9.379, 12.187], [9.932, 1.836, 10.454], [1.43, 5.52, 9.696], [4.791, 5.529, 7.638], [0.497, 4.053, 14.29], [0.376, 0.228, 12.933], [1.972, 9.331, 7.654], [1.638, 6.504, 6.699], [1.094, 9.297, 15.172], [2.438, 9.256, 12.608], [4.318, 5.553, 10.872], [9.27, 1.555, 6.37], [6.573, 7.714, 5.628], [2.954, 5.846, 10.078], [0.367, 1.914, 6.093], [4.869, 4.063, 5.443], [1.98, 0.596, 10.721], [4.868, 2.918, 7.777], [9.285, 6.987, 6.089], [3.149, 9.836, 8.646], [5.098, 6.928, 11.114], [9.59, 3.572, 8.415], [6.321, 9.27, 5.155], [4.839, 4.901, 13.781], [9.541, 9.507, 7.997], [4.328, 1.414, 9.951], [3.066, 2.214, 5.855], [1.148, 3.931, 9.904], [0.346, 6.641, 5.697], [2.989, 1.735, 17.888], [8.42, 5.04, 19.65], [1.804, 5.39, 18.082], [3.108, 0.786, 22.413], [4.975, 1.67, 18.491], [8.357, 9.877, 21.934], [4.895, 10.094, 19.628], [6.606, 7.472, 23.947], [3.452, 2.338, 14.786], [10.121, 5.862, 20.291], [8.281, 6.29, 18.096], [6.978, 1.559, 18.64], [10.107, 6.033, 22.424], [3.103, 4.659, 23.898], [8.361, 3.368, 23.52], [6.018, 1.1, 15.703], [4.859, 8.62, 23.518], [3.013, 6.213, 20.317], [1.359, 7.149, 22.132], [4.856, 1.904, 22.127], [4.858, 7.151, 22.129], [3.105, 9.909, 23.881], [4.051, 9.268, 14.818], [4.862, 6.366, 19.63], [8.088, 3.025, 19.51], [0.228, 7.299, 17.486], [6.75, 9.963, 18.028], [10.262, 8.549, 19.762], [10.106, 7.471, 23.947], [3.108, 6.032, 22.424], [2.244, 8.477, 18.956], [10.061, 2.317, 18.721], [5.332, 8.203, 19.594], [3.788, 5.413, 14.873], [6.606, 6.036, 22.421], [2.335, 9.246, 16.689], [10.111, 2.219, 23.94], [6.711, 8.456, 15.328], [8.358, 8.623, 23.519], [10.231, 0.94, 20.209], [8.362, 4.628, 21.941], [1.362, 1.903, 22.122], [1.353, 9.875, 21.934], [6.628, 5.74, 20.289], [6.61, 9.915, 23.89], [3.093, 0.458, 20.138], [4.863, 9.876, 21.935], [10.112, 4.661, 23.898], [1.186, 10.01, 19.785], [3.107, 2.216, 23.947], [3.349, 3.364, 16.64], [4.641, 5.652, 17.805], [4.853, 4.625, 21.941], [4.857, 3.368, 23.522], [5.112, 3.335, 14.084], [6.608, 4.662, 23.892], [1.216, 6.802, 19.371], [5.547, 9.757, 16.19], [7.873, 7.519, 14.061], [1.493, 2.676, 18.677], [8.356, 7.152, 22.13], [10.109, 0.784, 22.414], [6.607, 2.222, 23.943], [1.358, 8.619, 23.518], [6.607, 0.786, 22.415], [3.11, 7.469, 23.95], [10.107, 9.913, 23.889], [8.359, 1.903, 22.127], [0.663, 4.994, 15.631], [9.702, 4.245, 18.009], [1.36, 3.368, 23.52], [1.358, 4.624, 21.939], [8.745, 1.298, 17.682], [8.094, 1.71, 11.456], [6.294, 5.701, 13.774], [7.83, 4.311, 13.955], [9.523, 3.3, 14.299], [1.724, 3.012, 14.223], [9.214, 8.978, 14.055], [6.564, 0.603, 20.304], [9.796, 5.855, 16.884], [7.993, 1.07, 15.291], [9.05, 8.708, 11.397], [3.117, 5.483, 16.726], [8.432, 8.992, 18.923], [8.72, 6.302, 15.402], [0.397, 6.296, 10.683], [8.928, 6.408, 12.559], [9.935, 0.781, 15.267], [4.144, 9.758, 17.664], [5.53, 1.57, 11.684]]}, "structure_after_r2SCAN": {"cell_angstrom": [10.5, 10.5, 29.0], "elements": "O O Si O O O O O O Si Si O Si Si Si O O O Si O O O Si O O O Si Si O O Si O O O Si O Si O O Si O O O O O Si O Si O Si Si O O Si Si Si O O O O O Si O O O O Si Si O O O O Hf Hf O Hf O O Hf O Hf O O Hf Hf O Hf O Hf O O O O O O Hf O O O O O Hf O Hf O O Hf Hf O O Hf O O O O O O O O O Hf O O O O Hf O O Hf Hf Hf O O Hf O Hf Hf O O O O O Hf O O Hg O Hg O O O O Ta Hg Hg Ta Hg O O O O O Hg", "tags": "1000010001111101010001000001111010010001110111011001110010010001001010101112121211112221212222111111221111212121222121221211221211112222222211221111111111111111111", "positions_angstrom": [[5.219, 4.51, 10.002], [2.27, 1.735, 8.24], [4.449, 5.534, 6.043], [8.019, 7.15, 5.05], [8.524, 3.012, 6.274], [9.214, 4.15, 11.012], [5.318, 6.712, 5.302], [0.569, 9.319, 8.49], [6.514, 10.289, 7.54], [2.934, 0.786, 9.432], [9.926, 5.389, 11.822], [5.942, 8.723, 9.686], [1.267, 9.912, 11.687], [3.756, 9.675, 13.162], [6.81, 8.898, 8.358], [0.378, 8.856, 10.88], [5.598, 1.404, 5.677], [8.336, 9.037, 8.975], [6.651, 0.181, 5.942], [6.735, 7.722, 7.248], [9.37, 0.597, 7.694], [3.698, 0.804, 13.264], [8.494, 4.187, 7.387], [1.124, 5.967, 8.166], [9.398, 8.479, 6.741], [2.342, 7.92, 7.019], [1.857, 1.486, 6.652], [10.072, 3.24, 9.926], [1.058, -0.067, 17.824], [0.463, 4.838, 12.929], [10.365, 9.86, 14.288], [7.057, 4.287, 8.087], [4.057, 4.761, 12.313], [2.818, 5.676, 5.948], [5.484, 4.293, 8.432], [2.589, 7.002, 16.357], [4.62, 2.615, 6.175], [8.17, 0.663, 5.505], [8.886, 5.684, 6.971], [5.719, 8.29, 11.232], [2.794, 0.595, 15.978], [7.082, 8.167, 12.115], [1.88, 10.378, 6.42], [4.909, 9.442, 12.011], [9.801, 1.719, 10.37], [1.362, 5.439, 9.687], [4.791, 5.529, 7.638], [0.368, 3.874, 14.229], [0.343, 0.031, 12.871], [1.972, 9.331, 7.654], [1.638, 6.504, 6.699], [1.012, 9.065, 15.062], [2.438, 9.078, 12.46], [4.256, 5.481, 10.896], [9.27, 1.555, 6.37], [6.573, 7.714, 5.628], [2.878, 5.75, 10.123], [0.367, 1.914, 6.093], [4.869, 4.063, 5.443], [1.93, 0.518, 10.695], [4.868, 2.918, 7.777], [9.285, 6.987, 6.089], [3.149, 9.836, 8.646], [4.964, 6.887, 11.201], [9.59, 3.572, 8.415], [6.321, 9.27, 5.155], [4.705, 4.652, 13.801], [9.541, 9.507, 7.997], [4.29, 1.449, 9.963], [3.066, 2.214, 5.855], [1.096, 3.84, 9.912], [0.346, 6.641, 5.697], [2.619, 1.443, 17.832], [8.068, 4.788, 19.51], [1.188, 5.252, 17.959], [2.73, 0.524, 22.315], [4.579, 1.292, 18.416], [7.979, 9.616, 21.836], [4.543, 9.791, 19.554], [6.228, 7.211, 23.849], [3.2, 2.127, 14.788], [9.763, 5.56, 20.224], [8.183, 6.172, 18.046], [6.606, 1.231, 18.446], [9.729, 5.772, 22.326], [2.725, 4.398, 23.8], [7.983, 3.107, 23.422], [6.033, 0.92, 16.118], [4.481, 8.359, 23.42], [2.603, 5.913, 20.247], [0.981, 6.888, 22.034], [4.478, 1.642, 22.029], [4.48, 6.89, 22.031], [2.727, 9.648, 23.783], [4.144, 9.085, 14.599], [4.468, 6.048, 19.587], [7.67, 2.772, 19.305], [0.024, 7.319, 17.401], [6.415, 9.607, 18.08], [9.958, 8.281, 19.806], [9.728, 7.21, 23.849], [2.73, 5.771, 22.326], [1.948, 8.252, 18.964], [9.672, 2.078, 18.654], [4.909, 7.877, 19.506], [3.572, 5.029, 14.879], [6.229, 5.774, 22.323], [1.977, 8.868, 16.77], [9.733, 1.957, 23.842], [6.662, 8.274, 15.399], [7.98, 8.362, 23.421], [9.871, 0.7, 20.153], [7.984, 4.366, 21.843], [0.984, 1.642, 22.024], [0.975, 9.613, 21.836], [6.297, 5.495, 20.167], [6.232, 9.654, 23.792], [2.722, 0.216, 20.058], [4.485, 9.614, 21.837], [9.734, 4.4, 23.8], [0.83, 9.806, 19.724], [2.73, 1.954, 23.849], [2.965, 3.088, 16.614], [4.09, 5.262, 17.827], [4.475, 4.364, 21.843], [4.479, 3.107, 23.424], [4.959, 3.055, 14.05], [6.23, 4.4, 23.794], [0.851, 6.626, 19.409], [5.354, 9.518, 16.172], [7.801, 7.368, 14.093], [1.106, 2.429, 18.58], [7.978, 6.891, 22.032], [9.731, 0.522, 22.316], [6.229, 1.96, 23.845], [0.98, 8.357, 23.42], [6.229, 0.525, 22.317], [2.732, 7.208, 23.852], [9.729, 9.652, 23.791], [7.981, 1.642, 22.029], [0.658, 4.767, 15.592], [9.33, 3.993, 17.859], [0.982, 3.106, 23.422], [0.98, 4.362, 21.841], [8.486, 0.897, 17.674], [7.901, 1.66, 11.259], [6.134, 5.478, 13.891], [7.709, 4.152, 13.998], [9.399, 3.149, 14.299], [1.526, 2.766, 14.09], [9.119, 8.822, 13.999], [6.176, 0.37, 20.214], [9.732, 5.7, 16.903], [7.921, 0.85, 15.326], [9.002, 8.525, 11.394], [2.642, 5.166, 16.618], [8.121, 8.715, 18.946], [8.751, 6.116, 15.349], [0.282, 6.169, 10.666], [8.788, 6.255, 12.532], [9.862, 0.614, 15.162], [3.844, 9.364, 17.529], [5.335, 1.656, 11.88]]}, "run_times": ["melt and quench of 2 cells with the learned potential PET-MAD, 64 runs (163 atoms): 2,090 to 4,747 s each on 4 vCPUs (AMD EPYC, Intel Xeon).", "r²SCAN relaxation, 121 runs (163 atoms): 178 to 1,068 s each on 16 vCPUs (AMD EPYC, Intel Xeon).", "HSE06 single point, 3 runs (163 atoms): 569 to 988 s each on 16 vCPUs (AMD EPYC, Intel Xeon)."]}